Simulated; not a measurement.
{"formula": "AlN", "space_group": "P6_3mc", "property": "a dopant's or impurity's charge states, levels and formation energy", "of": {"defect": "Ce on Al's site"}, "series": ["Guests on Al's site in AlN (P6_3mc)", "Ce on Al's site in different crystals"], "results": {"r²SCAN": {"method": {"name": "r²SCAN supercell at one k-point, searched from several starting structures in PBEsol, corrected for its size, and set against HSE06's band edges, with the energies of the states that are stable or nearly so from a larger supercell of 156 atoms", "program": "VASP 6.6.1 for the supercells and the alignment of the band edges, and our DFT code for the host's permittivities, gap in HSE06 and competing phases, with our own scripts for the search, the relaxations and the size correction", "known_error": "Levels of a 4f shell weren't checked against measurement. In r²SCAN, Eu's lay 1.1 and 2.9 eV nearer the valence band, in two crystals, than an empirical model of spectra puts them. Formation energies were checked only for 8 interstitial 3d metals in Si, and were 0.43 eV (16%) from measured ones on average, and mostly too low.", "formation_energies": "They are VASP's, all lowered by 0.03 eV, which is our DFT code's difference from it on single points at a charge of +1, each with its own elements. That is because VASP's PAW files here are lighter."}, "values": {"host_band_gap_in_HSE06_eV": 5.6, "stable_charges": [1, 0, -1], "transition_levels": [{"charges": "+1/0", "above_valence_band_eV": 2.95, "below_conduction_band_eV": 2.65}, {"charges": "0/-1", "above_valence_band_eV": 5.45, "below_conduction_band_eV": 0.14}], "formation_energy_with_fermi_level_at_valence_band_top_eV": {"+1": 0.23, "0": 3.17, "-1": 8.63, "-2": 14.78}, "formation_energy_with_fermi_level_in_mid_gap_eV": 3.02, "growth_for_these_energies": {"favours_the_defect": "most", "chemical_potentials_from_elements_at_0_K_eV": {"Ce": -2.37, "Al": -2.23}, "in_equilibrium_with": ["solid CeN from the Materials Project"]}, "unpaired_electrons": {"+1": 0, "0": 1, "-1": 2}}, "bader_charges": {"method": "Bader's partition of r²SCAN's density in our DFT code, on VASP's structures and spins, in units of e. They are usually much smaller than formal charges.", "by_the_cell's_charge": {"+1": {"guest": 2.04, "atom_that_it_replaces": 2.5, "nearest_neighbours": [{"element": "N", "count": 4, "mean_charge": -2.22, "in_the_perfect_crystal": -2.5}]}, "0": {"guest": 1.77, "atom_that_it_replaces": 2.5, "nearest_neighbours": [{"element": "N", "count": 4, "mean_charge": -2.32, "in_the_perfect_crystal": -2.5}]}, "−1": {"guest": 1.43, "atom_that_it_replaces": 2.5, "nearest_neighbours": [{"element": "N", "count": 4, "mean_charge": -2.37, "in_the_perfect_crystal": -2.5}]}}}, "second_code": {"method": "Our DFT code repeated the stable states in r²SCAN as single points on VASP's structures and spins, with its own PAW files and its own energies of the elements. It then searched each for a lower electronic state, with the spin free and the atoms held. The structures, the band edges, any change in a larger supercell and any hydrogen-like estimate are taken from the first calculation, so those aren't checked.", "levels_above_valence_band": {"(+1/0)": {"VASP_eV": 2.95, "dft_eV": 2.95, "difference_as_percent_of_the_gap": 0.0}, "(0/−1)": {"VASP_eV": 5.45, "dft_eV": 5.43, "difference_as_percent_of_the_gap": -0.4}}, "formation_energy_from_the_elements_in_mid_gap": {"VASP_eV": 2.91, "dft_eV": 2.88, "difference_as_percent": -1.1}, "search_by_charge": {"+1": "It found no state more than 0.05 eV lower.", "0": "It found a state 0.07 eV below its first run, with the same spin, and that is the one compared with VASP's, which may be in either.", "−1": "It found no state more than 0.05 eV lower."}}, "g0w0": {"method": "Our DFT code ran G₀W₀ from r²SCAN, without spin–orbit coupling, on the host's own cell, with a k-mesh of 5×5×3, and on the defect's closed shells, with the supercell's 64 sites and one k-point. A closed shell's quasiparticle gives the level with the atoms held, and our own code corrects that for the cell's size, taking its charge as a point. VASP's energy of the relaxation that follows is added where an electron leaves, and subtracted where one arrives. A level that takes several electrons at once is the mean of its steps. These levels weren't converged in the cell's size or checked against measurements, and a d or f level can depend strongly on the functional from which G₀W₀ starts.", "host's_gap_eV": 6.4, "levels": {"(+1/0)": {"r²SCAN's_level_as_percent_of_HSE06's_gap": 53, "doubt": "Our DFT code warned of this quasiparticle, or it mixes several of r²SCAN's orbitals.", "G₀W₀'s_level_above_its_valence_band_eV": 2.95, "as_percent_of_its_gap": 46, "steps": [{"from_charge": 1, "to_charge": 0, "G₀W₀'s_level_with_the_atoms_held_eV": 3.6, "r²SCAN's_relaxation_energy_eV": 0.65}]}}}}, "HSE06": {"method": {"name": "HSE06 supercell at one k-point, with the atoms relaxed from where r²SCAN left them after a search in PBEsol, and also from where the other hybrid did, and corrected for its size, with r²SCAN's changes of energy in a larger supercell of 156 atoms", "program": "Our DFT code, after the semilocal runs in VASP 6.6.1, with our own scripts for the search, the relaxations and the size correction", "known_error": "Levels of a 4f shell weren't checked against measurement. In r²SCAN, Eu's lay 1.1 and 2.9 eV nearer the valence band, in two crystals, than an empirical model of spectra puts them."}, "values": {"host_band_gap_eV": 5.6, "stable_charges": [1, 0], "transition_levels": [{"charges": "+1/0", "above_valence_band_eV": 2.61, "below_conduction_band_eV": 2.99}], "capture_of_a_carrier": {"charge_before": 1, "captures": "electron", "zero_phonon_line_eV": 2.99, "relaxation_energy_eV": 0.75, "mean_phonon_energy_meV": 91, "huang_rhys_factor": 8.2, "classical_barrier_to_nonradiative_capture_eV": 1.67, "emission_peak_if_radiative_eV": 2.24, "emission_width_at_300_K_eV": 0.63}}}, "DD-RSH-CAM": {"method": {"name": "DD-RSH-CAM supercell at one k-point, with the atoms relaxed from where r²SCAN left them after a search in PBEsol, and also from where the other hybrid did, and corrected for its size, with r²SCAN's changes of energy in a larger supercell of 156 atoms", "program": "Our DFT code, after the semilocal runs in VASP 6.6.1, with our own scripts for the search, the relaxations and the size correction", "known_error": "Levels of a 4f shell weren't checked against measurement. In r²SCAN, Eu's lay 1.1 and 2.9 eV nearer the valence band, in two crystals, than an empirical model of spectra puts them."}, "values": {"host_band_gap_eV": 6.4, "stable_charges": [1, 0], "transition_levels": [{"charges": "+1/0", "above_valence_band_eV": 3.31, "below_conduction_band_eV": 3.08}], "capture_of_a_carrier": {"charge_before": 0, "captures": "hole", "zero_phonon_line_eV": 3.31, "relaxation_energy_eV": 0.88, "mean_phonon_energy_meV": 85, "huang_rhys_factor": 10.4, "classical_barrier_to_nonradiative_capture_eV": 1.69, "emission_peak_if_radiative_eV": 2.44, "emission_width_at_300_K_eV": 0.67}}}}, "formation_energy_from_the_elements_in_mid_gap": {"about": "The guest comes from its element at 0 K, and any atom that it replaces returns to its own, so no compound limits their chemical potentials. The Fermi level is in the middle of HSE06's gap, and each method has its own lowest charge there. The elements have r²SCAN's structures and magnetic orders in each method, but for weak moments and moves worth under 0.05 eV, and any change that r²SCAN found in a larger supercell is added in each. Unless it's noted otherwise, the r²SCAN and rev-vdW-DF2 values are VASP's, shifted by our DFT code's difference from it on single points in r²SCAN. The HSE06 value comes from the same code and supercells as its levels, with no dispersion forces. The rev-vdW-DF2 value comes from single points in VASP on r²SCAN's structures and spins, at each charge within 0.5 eV of the lowest in r²SCAN. HSE06's and rev-vdW-DF2's formation energies haven't been checked against measurements. The charge in mid-gap is +1 in r²SCAN, 0 in HSE06, +1 in rev-vdW-DF2. HSE06's value rests on elemental Ce, and a hybrid is poorly suited to a metal with partly filled d bands.", "r²SCAN": {"program": "VASP, shifted towards our DFT code", "charge": 1, "energy_eV": 2.88}, "HSE06": {"program": "our DFT code", "charge": 0, "energy_eV": 2.16, "by_charge_with_fermi_level_at_valence_band_top_eV": {"+1": -0.45, "0": 2.16}}, "rev-vdW-DF2": {"program": "VASP, shifted towards our DFT code", "charge": 1, "energy_eV": 3.13}, "agreement": {"on_the_sign": "they agree", "spread_eV": 0.97, "spread_as_percent_of_the_mean_size": 36}}, "explaining_quantities": {"about": "These are for the first supercell, and the charges that came out stable, except those whose energy is only an estimate. Each functional relaxes from the last one's structure, and stops once it's predicted to gain under 8 meV more (16 in r²SCAN, after its first step), so distances may be a few hundredths of an Å off its own minimum, or still the last one's. One k-point can split bonds that should be equal, by as much as 6% for a soft centre in a narrow gap, and so a splitting of that size doesn't show a real distortion. A guest's move off its site may be false too. Orbitals are Kohn–Sham ones at the supercell's one k-point, which misses the band edges, and count from that functional's own valence-band top with no correction for the cell's charge, so they aren't transition levels. The nearest atoms needn't all be bonded.", "host_band_edges_on_r²SCAN's_structure_with_the_mean_potentials_aligned": {"r²SCAN": {"valence_band_top_eV": 0.0, "conduction_band_bottom_eV": 4.91}, "HSE06": {"valence_band_top_eV": -0.65, "conduction_band_bottom_eV": 4.95}}, "host_static_permittivity_in_r²SCAN_principal_values": [7.8, 7.8, 9.2], "r²SCAN": {"moments_and_shares": "within VASP's atomic spheres", "nearest_atoms_of_the_replaced_atom_Å": {"N": [1.89, 1.89, 1.89, 1.9]}, "by_charge": {"+1": {"no_atom_moved_in_this_functional": true, "nearest_atoms_Å": {"N": [2.15, 2.15, 2.16, 2.22]}, "guest_off_its_site_Å": 0.06, "largest_move_of_a_host_atom_Å": 0.29, "the_cell's_moment_μB": 0, "highest_filled_orbital": {"eV": -0.15, "percent_on_the_guest": 12}, "lowest_empty_orbital": {"percent_on_the_guest": 99}}, "0": {"nearest_atoms_Å": {"N": [2.22, 2.23, 2.23, 2.29]}, "guest_off_its_site_Å": 0.01, "largest_move_of_a_host_atom_Å": 0.39, "the_cell's_moment_μB": 1, "moment_on_the_guest_μB": 0.85, "highest_filled_orbital": {"percent_on_the_guest": 94}, "lowest_empty_orbital": {"percent_on_the_guest": 98}}, "-1": {"nearest_atoms_Å": {"N": [2.25, 2.26, 2.26, 2.34]}, "guest_off_its_site_Å": 0.03, "largest_move_of_a_host_atom_Å": 0.41, "the_cell's_moment_μB": 2, "moment_on_the_guest_μB": 1.23, "highest_filled_orbital": {"eV": 4.53, "percent_on_the_guest": 91}, "lowest_empty_orbital": {"eV": 5.19, "percent_on_the_guest": 92}}}}, "HSE06": {"moments_and_shares": "Hirshfeld's and Voronoi's, in our DFT code", "nearest_atoms_of_the_replaced_atom_Å": {"N": [1.89, 1.89, 1.89, 1.9]}, "by_charge": {"+1": {"nearest_atoms_Å": {"N": [2.14, 2.14, 2.15, 2.2]}, "guest_off_its_site_Å": 0.06, "largest_move_of_a_host_atom_Å": 0.28, "the_cell's_moment_μB": 0, "highest_filled_orbital": {"eV": -0.19, "percent_on_the_guest": 4}, "lowest_empty_orbital": {"eV": 3.59, "percent_on_the_guest": 82}}, "0": {"nearest_atoms_Å": {"N": [2.24, 2.24, 2.25, 2.3]}, "guest_off_its_site_Å": 0.01, "largest_move_of_a_host_atom_Å": 0.4, "the_cell's_moment_μB": 1, "moment_on_the_guest_μB": 0.97, "highest_filled_orbital": {"eV": 2.5, "percent_on_the_guest": 93}, "lowest_empty_orbital": {"eV": 5.98, "percent_on_the_guest": 38}}}}, "DD-RSH-CAM": {"moments_and_shares": "Hirshfeld's and Voronoi's, in our DFT code", "nearest_atoms_of_the_replaced_atom_Å": {"N": [1.89, 1.89, 1.89, 1.9]}, "by_charge": {"+1": {"nearest_atoms_Å": {"N": [2.14, 2.14, 2.14, 2.2]}, "guest_off_its_site_Å": 0.06, "largest_move_of_a_host_atom_Å": 0.27, "the_cell's_moment_μB": 0, "highest_filled_orbital": {"eV": -0.23, "percent_on_the_guest": 2}, "lowest_empty_orbital": {"eV": 5.64, "percent_on_the_guest": 69}}, "0": {"nearest_atoms_Å": {"N": [2.24, 2.24, 2.24, 2.3]}, "guest_off_its_site_Å": 0.01, "largest_move_of_a_host_atom_Å": 0.4, "the_cell's_moment_μB": 1, "moment_on_the_guest_μB": 0.98, "highest_filled_orbital": {"eV": 1.36, "percent_on_the_guest": 87}, "lowest_empty_orbital": {"eV": 7.15, "percent_on_the_guest": 23}}}}}, "structure": {"host": {"relaxed_in": "r²SCAN", "relaxed_by": "our DFT code", "cell": {"a": 3.107, "c": 4.979}, "sites": [["Al", "2b", "1/3", "2/3", 0], ["N", "2b", "1/3", "2/3", 0.3816]], "starting_structure": "a measured one from the Crystallography Open Database"}, "defect_in_r²SCAN": {"supercell_vectors_Å": [[7.768, 2.691, -4.979], [-1.554, 8.072, -4.979], [7.768, 2.691, 4.979]], "the_16_nearest_atoms_from_the_guest_by_charge_Å": {"+1": [["N", -1.79, -1.02, -0.63], ["N", -0.01, 2.06, -0.63], ["N", 1.79, -1.03, -0.63], ["N", -0.01, 0.0, 2.22], ["N", -0.01, 0.01, -2.91], ["Al", 1.62, -0.94, -2.51], ["Al", -1.63, -0.93, -2.51], ["Al", -0.01, 1.88, -2.51], ["Al", -1.61, -2.75, 0.06], ["Al", 1.58, 2.77, 0.06], ["Al", 3.2, -0.02, 0.06], ["Al", 1.61, -2.76, 0.06], ["Al", -3.2, -0.01, 0.06], ["Al", -1.59, 2.78, 0.06], ["Al", -1.59, -0.91, 2.64], ["Al", 1.58, -0.92, 2.65]], "0": [["N", -0.01, 2.11, -0.71], ["N", -1.83, -1.05, -0.71], ["N", 1.83, -1.06, -0.71], ["N", 0.0, 0.0, 2.29], ["N", -0.01, 0.0, -3.0], ["Al", -0.01, 1.87, -2.55], ["Al", -1.63, -0.93, -2.55], ["Al", 1.56, 2.76, 0.0], ["Al", 1.62, -0.94, -2.56], ["Al", -1.61, -2.73, 0.0], ["Al", 3.18, -0.03, 0.0], ["Al", 1.61, -2.75, 0.0], ["Al", -0.01, 1.83, 2.61], ["Al", -1.58, 2.77, 0.0], ["Al", -1.59, -0.91, 2.61], ["Al", -3.19, -0.02, 0.0]], "-1": [["N", 1.85, -1.07, -0.73], ["N", -1.87, -1.05, -0.71], ["N", -0.03, 2.14, -0.71], ["N", 0.0, 0.0, 2.34], ["N", -0.01, 0.01, -3.01], ["Al", 3.13, 0.01, 0.04], ["Al", 1.56, -2.71, 0.04], ["Al", 1.56, 2.71, 0.03], ["Al", -1.57, -2.7, 0.03], ["Al", -1.63, -0.92, -2.53], ["Al", -0.02, 1.87, -2.53], ["Al", 1.61, -0.93, -2.55], ["Al", -0.01, 1.83, 2.62], ["Al", -1.58, -0.91, 2.62], ["Al", -1.59, 2.77, 0.01], ["Al", -3.2, -0.01, 0.01]]}}}, "notes": {"on all the methods": ["Charges from +1 to −3 were calculated, in a supercell of 64 atoms whose images lie 9.6 Å apart. There, at one mean-value k-point, away from Γ, VASP relaxed 35 defect structures with PBEsol, and then, with r²SCAN, the best at each charge that the defect held. A relaxation stops, often at its first step in the second functional, once it is predicted to gain under 4 meV more in the first or 8 meV in the second (16 after its first step), and that gain is counted. One that runs out of steps may have up to 50 meV left. The size correction (after Kumagai and Oba) uses a static permittivity of 7.8 to 9.2 by axis. Of the structures in PBEsol, 12 began from random distortions, at charges of +1, 0 and −1. Where PBEsol left other forms near the best there, the lowest few were relaxed in r²SCAN too. Last, one in PBEsol began from the best structure of a nearby charge. That stage found no clearly lower state that is counted.", "Only the nearest neighbours are listed, so longer bonds may be left out.", "Every value leaves out spin–orbit coupling, which in r²SCAN hardly changes the host's gap.", "The host was relaxed with its symmetry kept. On a coarser k-mesh that both codes took, VASP's gap with the supercell's PAW files differs from our DFT code's in HSE06 by −0.013 eV (−0.2%), and in DD-RSH-CAM by −0.056 eV (−0.9%). The conduction-band bottom is set by our DFT code's gap, so depths below it from VASP's cells would change by as much against VASP's own.", "DD-RSH-CAM's share of exact exchange comes from the electronic permittivity in r²SCAN, and wasn't made self-consistent. Fitted to the screening in the random-phase approximation on r²SCAN's bands, its inverse range is 1.43 Å⁻¹.", "The search can still miss a lower structure. In 91 settled defects of a random sample, twelve further random starting structures at each charge that they held lowered the least energy at some Fermi level by over 0.1 eV in 11, in r²SCAN's first supercell. The median of those falls was 0.4 eV (17% of the gap), and the largest 1.9 eV. Counting unstable charges too, 27 of 424 states fell by over 0.1 eV. This record's values include no such further random structures.", "To scale any error here, 0.1 eV is 1.8% of this crystal's gap in HSE06. The tests and other runs of ours that the methods' notes cite mostly used earlier builds of the programs."], "on r²SCAN": ["Aligned by the mean electrostatic potential, HSE06's valence-band top lies 0.65 eV below r²SCAN's, and its conduction-band bottom 0.04 eV above r²SCAN's, whose gap is 4.91 eV with the supercell's settings. Unless it is said below, a deep level stays put while those edges move, so its depth changes by that edge's shift.", "With r²SCAN, VASP also relaxed the states that are stable or nearly so in a larger supercell, of 156 atoms whose images lie 12.3 Å apart, and corrected them likewise. That changed their energies by −0.04 eV at +1, −0.04 eV at 0 and +0.02 eV at −1. The results include those changes, while the structures and the relaxation that follows a capture are the first cell's. Any other charge takes the change of the nearest one that was repeated. Counting from the valence-band top, the first cell alone gave (+1/0) at 2.94 eV; (0/−1) at 5.40 eV.", "At a charge of +1, it has 4 N at 2.15 to 2.22 Å, where Al had 4 N at 1.89 Å. At a charge of 0, with one unpaired electron and 91% of the atoms' spin on one Ce, it has 4 N at 2.22 to 2.29 Å, where Al had 4 N at 1.89 Å. At a charge of −1, with two unpaired electrons and 86% of the atoms' spin on one Ce, it has 4 N at 2.25 to 2.34 Å, where Al had 4 N at 1.89 Å.", "Of that relaxation, 0.24 eV is the correction for the cell's size, mostly for the ions' polarisation beyond it. The motion and its forces are only those within the cell. By the forces that set off that motion, the phonons' mean energy is 84 meV, and so the Huang–Rhys factor is 6.7. That makes the band 0.51 eV wide at half its height in the cold, and 0.53 eV at 300 K. The two states' parabolas cross 2.5 eV up, which is the classical barrier to capture without light. Any error in HSE06's gap passes into these energies. Stiff modes rule the phonons' mean energy, so the Huang–Rhys factor is a lower bound. This isn't the light of a transition within Ce's own d or f shells, which wasn't calculated. In our tests of an earlier version of this method in GaN, emission peaks were 0.15 to 0.9 eV too low, or 4 to 26% of its gap.", "Where Ce has a partly filled d or f shell, its levels are less sure, since r²SCAN misplaces such a shell. Spin–orbit coupling is left out, though it is strong in the f shell of Ce.", "With the Fermi level at the valence-band top, the formation energy is 21.48 eV at a charge of −3. By these runs that charge is never stable, and in a larger cell the defect may not keep it.", "N₂ is taken as no richer than at 1000 K and 1 bar, and all else is at 0 K.", "The supercell's shape and volume were held, and the strain around this Ce reaches its images, so the formation energies may be too high or too low.", "HSE06 often makes so wide a gap too narrow, by a few tenths of an eV or, in the widest, by over 2 eV, so levels may lie further from one edge or both than is given, and one just inside the true gap may be missed. The edges' error also passes into the formation energies of charged states, and of those with a shallow or localised carrier.", "The chemical potentials rest on energies at 0 K in r²SCAN, by our DFT code, of the elements, the host and any competing phases, each relaxed within its symmetry and searched for lower magnetic states in small cells. Those phases were picked from lists of known and predicted crystals by earlier calculations and learned potentials' estimates, so one may have been missed. Unmeasured cells that seem to be only the host with a little of the guest weren't counted.", "The formation energy depends only on the difference between the two chemical potentials, and other pairs may give the same."], "on HSE06": ["Our DFT code then relaxed the perfect cell and six of the defect's structures in HSE06, on the same lattice. The perfect cell's atoms hardly moved. The valence-band top and the gap of 5.60 eV are HSE06's by our DFT code for the crystal's own cell, whose atoms were relaxed likewise, but on a k-mesh and with its symmetry kept. That hardly changed the gap.", "At each structure's end our DFT code searched for a lower electronic state, with the net spin free. The atoms were held in that search, so it can miss a state that is lower only once they have moved. For the states that count it found none more than 0.03 eV lower.", "At a charge of −1 the defect was also relaxed from the structure and spin that it has in DD-RSH-CAM, which gave no clearly lower state that it holds tightly.", "With r²SCAN, VASP also relaxed the states that are stable or nearly so in a larger supercell, of 156 atoms whose images lie 12.3 Å apart, and corrected them likewise. That changed their energies by −0.04 eV at +1, −0.04 eV at 0 and +0.02 eV at −1. HSE06 wasn't run in that cell, and its energies at those charges are given the same changes. Any other charge takes the change of the nearest one that was repeated.", "As the Fermi level rises through the gap, the defect's charge goes from +1 to 0. (+1/0) lies 2.61 eV above the valence-band top and 2.99 eV below the conduction-band bottom. No negative state was found to be stable in the gap (though the crossing (0/−1) lies only 0.20 eV inside the conduction band).", "At a charge of +1, it has 4 N at 2.14 to 2.20 Å, where Al had 4 N at 1.89 Å. At a charge of 0, with one unpaired electron and 95% of the atoms' spin on one Ce, it has 4 N at 2.24 to 2.30 Å, where Al had 4 N at 1.89 Å.", "The defect's own relaxation in HSE06 gained 0.01 eV at +1, 0.01 eV at 0, 0.01 eV at −1, 0.03 eV at −2 and 0.04 eV at −3.", "At a charge of +1 the defect can capture an electron from the conduction-band bottom, which frees 2.99 eV. The atoms then move, by 1.1 amu^½ Å in mass-weighted distance, and give 0.75 eV to phonons, so the emission peaks at 2.24 eV. Of that relaxation, 0.25 eV is the correction for the cell's size, mostly for the ions' polarisation beyond it. The motion and its forces are only those within the cell. By the forces that set off that motion, the phonons' mean energy is 91 meV, and so the Huang–Rhys factor is 8.2. That makes the band 0.62 eV wide at half its height in the cold, and 0.63 eV at 300 K. The two states' parabolas cross 1.7 eV up, which is the classical barrier to capture without light. Any error in HSE06's gap passes into these energies. Stiff modes rule the phonons' mean energy, so the Huang–Rhys factor is a lower bound. This isn't the light of a transition within Ce's own d or f shells, which wasn't calculated. This hybrid's light, as it's calculated here, wasn't checked against measurement.", "Where Ce has a partly filled d or f shell, its levels are less sure, since its starting structures and spins come from semilocal functionals, and a hybrid too can misplace such a shell. Spin–orbit coupling is left out, though it is strong in the f shell of Ce.", "HSE06 often makes so wide a gap too narrow, by a few tenths of an eV or, in the widest, by over 2 eV, so levels may lie further from one edge or both than is given, and one just inside the true gap may be missed."], "on DD-RSH-CAM": ["Our DFT code then relaxed the perfect cell and six of the defect's structures in DD-RSH-CAM, on the same lattice. The perfect cell's atoms hardly moved. The valence-band top and the gap of 6.40 eV are DD-RSH-CAM's by our DFT code for the crystal's own cell, whose atoms were relaxed likewise, but on a k-mesh and with its symmetry kept. That hardly changed the gap. DD-RSH-CAM's share of exact exchange falls from 100% at short range to 24% at long range, which is the inverse of the crystal's electronic permittivity, and is half way between at 0.3 Å.", "At each structure's end our DFT code searched for a lower electronic state, with the net spin free. The atoms were held in that search, so it can miss a state that is lower only once they have moved. For the states that count it found none more than 0.03 eV lower.", "At a charge of −1 the defect was also relaxed from the structure and spin that it has in HSE06, which gave the state that counts, whose gain on relaxing is from there.", "With r²SCAN, VASP also relaxed the states that are stable or nearly so in a larger supercell, of 156 atoms whose images lie 12.3 Å apart, and corrected them likewise. That changed their energies by −0.04 eV at +1, −0.04 eV at 0 and +0.02 eV at −1. DD-RSH-CAM wasn't run in that cell, and its energies at those charges are given the same changes. Any other charge takes the change of the nearest one that was repeated.", "As the Fermi level rises through the gap, the defect's charge goes from +1 to 0. (+1/0) lies 3.31 eV above the valence-band top and 3.08 eV below the conduction-band bottom. No negative state was found to be stable in the gap (though the crossing (0/−1) lies only 0.13 eV inside the conduction band).", "That puts (+1/0) 2.65 eV and (0/−1) 0.14 eV below HSE06's conduction-band bottom.", "At a charge of +1, it has 4 N at 2.14 to 2.20 Å, where Al had 4 N at 1.89 Å. At a charge of 0, with one unpaired electron and 95% of the atoms' spin on one Ce, it has 4 N at 2.24 to 2.30 Å, where Al had 4 N at 1.89 Å.", "The defect's own relaxation in DD-RSH-CAM gained 0.02 eV at +1, 0.01 eV at 0, 0.22 eV at −1, 0.10 eV at −2 and 0.10 eV at −3.", "At a charge of 0 the defect can capture a hole from the valence-band top, which frees 3.31 eV. The atoms then move, by 1.1 amu^½ Å in mass-weighted distance, and give 0.88 eV to phonons, so the emission peaks at 2.44 eV. Of that relaxation, 0.27 eV is the correction for the cell's size, mostly for the ions' polarisation beyond it. The motion and its forces are only those within the cell. By the forces that set off that motion, the phonons' mean energy is 85 meV, and so the Huang–Rhys factor is 10. That makes the band 0.64 eV wide at half its height in the cold, and 0.67 eV at 300 K. The two states' parabolas cross 1.7 eV up, which is the classical barrier to capture without light. Any error in DD-RSH-CAM's gap passes into these energies. Stiff modes rule the phonons' mean energy, so the Huang–Rhys factor is a lower bound. This isn't the light of a transition within Ce's own d or f shells, which wasn't calculated. This hybrid's light, as it's calculated here, wasn't checked against measurement.", "Where Ce has a partly filled d or f shell, its levels are less sure, since its starting structures and spins come from semilocal functionals, and a hybrid too can misplace such a shell. Spin–orbit coupling is left out, though it is strong in the f shell of Ce."]}, "run_times": ["HSE06 single point, with a search for lower states, in our DFT code (64 atoms): 76 s on 8 vCPUs (AMD EPYC).", "HSE06 relaxation, with a search for lower states, in our DFT code (64 atoms): 37 s on 8 vCPUs (AMD EPYC).", "HSE06 band edges of the host in our DFT code, 2 runs (4 atoms): 5 to 7 s each on 16 vCPUs (AMD EPYC, Intel Xeon).", "HSE06 relaxation of the host's own cell in our DFT code (4 atoms): 16 s on 8 vCPUs (Intel Xeon).", "HSE06 relaxation, with a search for lower states, in our DFT code, 6 runs (64 atoms): 24 to 40 s each on one H200.", "DD-RSH-CAM single point, with a search for lower states, in our DFT code (64 atoms): 127 s on 8 vCPUs (AMD EPYC).", "DD-RSH-CAM relaxation, with a search for lower states, in our DFT code (64 atoms): 60 s on 8 vCPUs (AMD EPYC).", "DD-RSH-CAM band edges of the host in our DFT code (4 atoms): 6 s on 16 vCPUs (AMD EPYC).", "DD-RSH-CAM relaxation of the host's own cell in our DFT code (4 atoms): 20 s on 8 vCPUs (Intel Xeon).", "DD-RSH-CAM relaxation, with a search for lower states, in our DFT code, 6 runs (64 atoms): 33 to 97 s each on one H200.", "HSE06 single point, with a search for lower states, in our DFT code (64 atoms): 22 s on one H200.", "DD-RSH-CAM single point, with a search for lower states, in our DFT code (64 atoms): 13 s on one H200.", "HSE06 single point of a reference in our DFT code, 2 runs (1 atoms): 12 to 41 s each on 8 vCPUs (AMD EPYC).", "r²SCAN single point, with a search for lower states, in our DFT code, 4 runs (64 atoms): 32 to 223 s each on 8 vCPUs (AMD EPYC, Intel Xeon).", "r²SCAN single point of a reference in our DFT code, 2 runs (1 atoms): 3 to 9 s each on 8 vCPUs (AMD EPYC).", "G₀W₀ of the host in our DFT code (4 atoms): 4 s on 16 vCPUs (AMD EPYC).", "G₀W₀ of a doped supercell in our DFT code (64 atoms): 19 s on 16 vCPUs (AMD EPYC)."]}